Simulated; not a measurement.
{"material": "amorphous Hf₀.₆Ta₀.₄O₁.₆N₀.₄ on 4H-SiC", "family": "amorphous insulators on GaN and silicon carbide", "design": {"channel": "4H-SiC", "host": "Hf", "guest": "Ta", "share": 0.4, "nitrogen": 0.2}, "what": "one cell of amorphous Hf₀.₆Ta₀.₄O₁.₆N₀.₄", "formula": "Hf21Ta14N14O56", "method": "Quenched from the melt with the learned potential PET-MAD, which also gave the vibrations, and relaxed with its cell in r²SCAN (our DFT code). The gap with vibrations is from one snapshot, so its difference from the gap at rest is noisy. A gap is at Γ. It passes over one filled level for every 20 anions, and up to as many empty ones that are spread over fewer than ten atoms. The optical permittivity is from r²SCAN in VASP.", "check_against_measurements": {"summary": "Barriers for holes were compared with 18 photoemission values from three groups, mostly of simple oxides on GaN. A change of insulator within one group's values was 0.63 eV off, against 1.03 eV for predicting no change, but among the metal oxides alone it was hardly better than predicting no change. Barriers for electrons failed the same check (1.6 eV off, no better than no change), and oxynitrides, the interface's own dipole and the other properties are unchecked.", "properties": {"barrier for holes": {"bar": "missed, with an error in a change of 0.63 eV, where 0.5 was allowed and predicting no change gives 1.03", "least_change_taken_as_resolved": "0.65 eV"}}, "failed": {"barrier for electrons": "an error in a change of 1.63 eV, against a bar of 0.50 and 1.60 for predicting no change"}}, "known_limit": "Against 12 measured cases on GaN and SiC, ten of this method's conduction edges were within about 0.8 eV, as often high as low. MgO's was about 3 eV too low, and that of an oxide of Al and Ti 1.5 eV too high. So a change in the barrier for electrons between insulators was no better than predicting none.", "caveats": ["By our own rule, a cell is partly crystallised if its cations' strongest Bragg peak is over half a perfect crystal's. Glassy ones have 0.15 to 0.4 of it, and some lie between.", "The hybrid's gaps of these glasses can miss those of real films by about 2 eV either way. Silica's is 9.9 eV against a measured 8.9 (Afanas'ev and Stesmans, 2000), and MgO's barriers on GaN are 2.3 eV for holes and 0.1 for electrons, against a measured 1.2 and 2.8 (Supardan and colleagues, 2019)."], "quench_ps": 14.1, "partly_crystallised": false, "density_g_cm3": 8.99, "optical_permittivity_zz": 4.906, "gap_ev": {"r2scan": 3.278, "hse06": 4.151, "dielectric_dependent_pbe0": 4.532, "dielectric_dependent_pbe0_with_vibrations": 4.322}, "cations": {"Hf": {"anions_around": 6.524, "median_bond_angstrom": 2.138}, "Ta": {"anions_around": 5.857, "median_bond_angstrom": 1.996}}, "largest_force_left_ev_angstrom": 0.043, "structure_from_learned_potential": {"lattice_angstrom": [[11.127, 0.0, 0.0], [0.0, 11.127, 0.0], [0.0, 0.0, 11.127]], "sites_fractional": [["Hf", 0.9753, 0.1573, 0.1877], ["O", 0.1768, 0.3932, 0.5181], ["O", 0.0854, 0.1449, 0.0404], ["Hf", 0.36, 0.1089, 0.5569], ["O", 0.7828, 0.8083, 0.9193], ["O", 0.2721, 0.0485, 0.0422], ["O", 0.8229, 0.7911, 0.3827], ["O", 0.0285, 0.5584, 0.0569], ["O", 0.1718, 0.1542, 0.5781], ["O", 0.169, 0.5664, 0.8057], ["O", 0.517, 0.6828, 0.2975], ["O", 0.5155, 0.3537, 0.1028], ["O", 0.8542, 0.064, 0.2855], ["N", 0.9891, 0.7293, 0.2232], ["Ta", 0.4631, 0.7329, 0.9098], ["Hf", 0.3613, 0.8045, 0.6251], ["Ta", 0.5768, 0.5103, 0.7457], ["O", 0.9584, 0.479, 0.3147], ["Hf", 0.7726, 0.7188, 0.7632], ["Ta", 0.1217, 0.9472, 0.0119], ["N", 0.4206, 0.4722, 0.8422], ["Hf", 0.7704, 0.9814, 0.9841], ["Hf", 0.5722, 0.2889, 0.6089], ["O", 0.3961, 0.1625, 0.1822], ["O", 0.1285, 0.1362, 0.8233], ["O", 0.6227, 0.2368, 0.2786], ["O", 0.9518, 0.9931, 0.9348], ["Ta", 0.457, 0.3001, 0.2872], ["N", 0.2671, 0.6242, 0.5735], ["N", 0.7559, 0.834, 0.6184], ["O", 0.2519, 0.5395, 0.0521], ["O", 0.4476, 0.146, 0.9128], ["Hf", 0.5194, 0.0243, 0.7905], ["Hf", 0.1187, 0.7376, 0.7931], ["O", 0.8316, 0.2886, 0.219], ["Ta", 0.2346, 0.2102, 0.1275], ["O", 0.1774, 0.5493, 0.3113], ["N", 0.4982, 0.4879, 0.5936], ["N", 0.6607, 0.3576, 0.7574], ["Ta", 0.4041, 0.4582, 0.0116], ["Hf", 0.8442, 0.4262, 0.7804], ["O", 0.3808, 0.283, 0.67], ["Hf", 0.8987, 0.4294, 0.0985], ["Hf", 0.9302, 0.8373, 0.5591], ["Ta", 0.6841, 0.2463, 0.1127], ["Ta", 0.4611, 0.0249, 0.0636], ["O", 0.9713, 0.9802, 0.6551], ["Hf", 0.2993, 0.2081, 0.8203], ["N", 0.3319, 0.0419, 0.7246], ["O", 0.8095, 0.5855, 0.1646], ["Ta", 0.0418, 0.2992, 0.5989], ["Ta", 0.5549, 0.5859, 0.4306], ["Hf", 0.7976, 0.2132, 0.4034], ["Hf", 0.9643, 0.1762, 0.8862], ["O", 0.4914, 0.4558, 0.3411], ["O", 0.3301, 0.7428, 0.8002], ["O", 0.3545, 0.9393, 0.4894], ["O", 0.586, 0.9211, 0.4109], ["O", 0.5197, 0.8793, 0.679], ["N", 0.494, 0.8985, 0.9466], ["O", 0.432, 0.237, 0.4392], ["O", 0.2143, 0.8245, 0.0916], ["O", 0.6967, 0.3226, 0.4926], ["N", 0.5907, 0.6772, 0.8178], ["O", 0.2873, 0.3445, 0.2461], ["N", 0.5504, 0.1045, 0.6182], ["O", 0.7707, 0.0708, 0.5062], ["O", 0.9999, 0.668, 0.471], ["Ta", 0.8738, 0.6248, 0.3276], ["N", 0.2703, 0.3174, 0.9902], ["O", 0.0412, 0.7686, 0.9656], ["O", 0.7387, 0.3769, 0.0214], ["O", 0.4768, 0.7224, 0.5103], ["O", 0.0315, 0.9732, 0.1651], ["O", 0.923, 0.2349, 0.7203], ["O", 0.9588, 0.7309, 0.7139], ["O", 0.1699, 0.8316, 0.6309], ["O", 0.6955, 0.0292, 0.8308], ["O", 0.2558, 0.7677, 0.3426], ["O", 0.0155, 0.9166, 0.4148], ["O", 0.9684, 0.4445, 0.652], ["O", 0.1641, 0.9093, 0.8496], ["O", 0.8468, 0.582, 0.8958], ["Hf", 0.4376, 0.8361, 0.3469], ["Hf", 0.1119, 0.369, 0.3378], ["O", 0.4418, 0.923, 0.1955], ["N", 0.9727, 0.272, 0.4451], ["O", 0.4643, 0.6213, 0.0405], ["N", 0.6241, 0.0872, 0.0732], ["Hf", 0.1323, 0.4423, 0.9313], ["O", 0.8121, 0.8638, 0.1299], ["Hf", 0.8832, 0.7088, 0.0379], ["Hf", 0.1512, 0.6684, 0.1515], ["Ta", 0.1708, 0.661, 0.4417], ["Hf", 0.1384, 0.0095, 0.6894], ["N", 0.9644, 0.3613, 0.9265], ["O", 0.7447, 0.5581, 0.685], ["O", 0.1379, 0.177, 0.2764], ["O", 0.1811, 0.3505, 0.762], ["Hf", 0.2971, 0.464, 0.6686], ["O", 0.055, 0.3368, 0.1565], ["O", 0.8406, 0.1584, 0.0375], ["Ta", 0.6529, 0.9603, 0.5563], ["Ta", 0.9187, 0.8937, 0.2797], ["O", 0.7216, 0.5793, 0.4103]]}, "structure_after_r2scan": {"lattice_angstrom": [[10.969, 0.257, -0.315], [0.257, 11.258, -0.024], [-0.315, -0.024, 11.044]], "sites_fractional": [["Hf", 0.9863, 0.1555, 0.204], ["O", 0.1751, 0.3948, 0.5212], ["O", 0.0841, 0.1453, 0.048], ["Hf", 0.3488, 0.1085, 0.553], ["O", 0.7877, 0.8132, 0.913], ["O", 0.2781, 0.0548, 0.0427], ["O", 0.8284, 0.8005, 0.3757], ["O", 0.025, 0.551, 0.0569], ["O", 0.1629, 0.1562, 0.5832], ["O", 0.1705, 0.566, 0.7984], ["O", 0.5146, 0.6771, 0.3023], ["O", 0.5162, 0.3519, 0.1087], ["O", 0.8826, 0.0572, 0.3076], ["N", 0.9957, 0.7227, 0.2197], ["Ta", 0.4684, 0.7339, 0.9212], ["Hf", 0.3597, 0.8085, 0.6269], ["Ta", 0.5683, 0.5081, 0.7493], ["O", 0.9482, 0.4775, 0.298], ["Hf", 0.7629, 0.7192, 0.7585], ["Ta", 0.132, 0.9564, 0.0167], ["N", 0.4178, 0.4704, 0.8444], ["Hf", 0.7748, 0.9851, 0.9842], ["Hf", 0.5638, 0.2843, 0.6092], ["O", 0.4037, 0.1659, 0.1842], ["O", 0.1247, 0.1381, 0.8288], ["O", 0.6296, 0.233, 0.2827], ["O", 0.9566, 0.9949, 0.9367], ["Ta", 0.4597, 0.3012, 0.292], ["N", 0.2552, 0.6366, 0.5632], ["N", 0.7564, 0.8332, 0.6127], ["O", 0.2505, 0.5451, 0.0456], ["O", 0.447, 0.1417, 0.9146], ["Hf", 0.5189, 0.0202, 0.7921], ["Hf", 0.1253, 0.7392, 0.7983], ["O", 0.8333, 0.2817, 0.2236], ["Ta", 0.2358, 0.2166, 0.1274], ["O", 0.169, 0.5524, 0.3144], ["N", 0.4819, 0.4826, 0.5963], ["N", 0.6588, 0.3584, 0.7594], ["Ta", 0.4051, 0.4617, 0.0123], ["Hf", 0.841, 0.4296, 0.7705], ["O", 0.3741, 0.2784, 0.6707], ["Hf", 0.8968, 0.4311, 0.1021], ["Hf", 0.9319, 0.8277, 0.5617], ["Ta", 0.6863, 0.2471, 0.1147], ["Ta", 0.4706, 0.0244, 0.0683], ["O", 0.9679, 0.9834, 0.6277], ["Hf", 0.2946, 0.2103, 0.8185], ["N", 0.3279, 0.0378, 0.7212], ["O", 0.8029, 0.5966, 0.1528], ["Ta", 0.0388, 0.3044, 0.5989], ["Ta", 0.5567, 0.5844, 0.4383], ["Hf", 0.7952, 0.2143, 0.4061], ["Hf", 0.9573, 0.1798, 0.888], ["O", 0.499, 0.4532, 0.3473], ["O", 0.333, 0.7445, 0.8043], ["O", 0.3407, 0.9349, 0.4864], ["O", 0.5744, 0.9198, 0.412], ["O", 0.5246, 0.8757, 0.6821], ["N", 0.5067, 0.8983, 0.9515], ["O", 0.4306, 0.2372, 0.4422], ["O", 0.2307, 0.8289, 0.0854], ["O", 0.6936, 0.3194, 0.5023], ["N", 0.5907, 0.6724, 0.8291], ["O", 0.2896, 0.3516, 0.2448], ["N", 0.5407, 0.1018, 0.6209], ["O", 0.7574, 0.0725, 0.501], ["O", 0.9875, 0.6441, 0.466], ["Ta", 0.866, 0.628, 0.3235], ["N", 0.2664, 0.321, 0.9899], ["O", 0.0538, 0.7537, 0.9716], ["O", 0.7334, 0.3792, 0.0268], ["O", 0.475, 0.7195, 0.5151], ["O", 0.0475, 0.9717, 0.1737], ["O", 0.9214, 0.2405, 0.7138], ["O", 0.9583, 0.7319, 0.7173], ["O", 0.1662, 0.8358, 0.6422], ["O", 0.6996, 0.0387, 0.8276], ["O", 0.2582, 0.7538, 0.3093], ["O", 0.0559, 0.8543, 0.416], ["O", 0.9592, 0.4504, 0.6454], ["O", 0.1613, 0.9109, 0.8547], ["O", 0.8494, 0.5848, 0.8823], ["Hf", 0.4282, 0.8311, 0.3437], ["Hf", 0.113, 0.3809, 0.3387], ["O", 0.4485, 0.923, 0.1975], ["N", 0.9734, 0.2775, 0.4384], ["O", 0.4675, 0.618, 0.0482], ["N", 0.6329, 0.0857, 0.0809], ["Hf", 0.125, 0.4466, 0.9257], ["O", 0.8257, 0.8676, 0.1297], ["Hf", 0.8893, 0.7056, 0.0329], ["Hf", 0.1612, 0.676, 0.1453], ["Ta", 0.1534, 0.6843, 0.4273], ["Hf", 0.1323, 0.0116, 0.6943], ["N", 0.9592, 0.3608, 0.9252], ["O", 0.724, 0.5621, 0.6748], ["O", 0.1572, 0.1779, 0.2837], ["O", 0.172, 0.3524, 0.7572], ["Hf", 0.2846, 0.4724, 0.6611], ["O", 0.0565, 0.3313, 0.1605], ["O", 0.8421, 0.1591, 0.0404], ["Ta", 0.6488, 0.9643, 0.5549], ["Ta", 0.9358, 0.8866, 0.2759], ["O", 0.7255, 0.5838, 0.4104]]}, "run_times": ["r²SCAN and HSE06 on the channel's crystal in our DFT code (8 atoms): 8 s on 16 vCPUs (Intel Xeon).", "melt, quench and vibrations of the glass with PET-MAD, 6 runs (105 atoms): 823 to 2,530 s each on 4 vCPUs (AMD EPYC, Intel Xeon).", "r²SCAN relaxation of the glass in our DFT code, 6 runs (105 atoms): 211 to 1,931 s each on 16 vCPUs (AMD EPYC, Intel Xeon).", "levels of the glass in our DFT code, once with HSE06 and twice with dielectric-dependent PBE0, 6 runs (105 atoms): 334 to 1,585 s each on 16 vCPUs (AMD EPYC, Intel Xeon).", "melt and quench of the insulator on the channel with PET-MAD, 10 runs (275 atoms): 634 to 3,030 s each on 16 vCPUs (AMD EPYC, Intel Xeon).", "r²SCAN relaxation of the stack in our DFT code, 10 runs (371 atoms): 247 to 901 s each on 16 vCPUs (AMD EPYC, Intel Xeon)."]}